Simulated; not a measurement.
{"formula": "ZnAlON", "space_group": "Pmc2_1", "property": "infrared spectrum", "method": {"name": "r²SCAN, from the harmonic vibrations at Γ and the Born charges", "program": "dft", "known_error": "In our tests of r²SCAN on 200 measured infrared and Raman lines of 41 crystals, half of the frequencies were within 1.6% and nine in ten within 7%, soft ones worst, but no intensity was compared with a measurement."}, "notes": ["By symmetry, the optical modes are 4A2, seen in Raman spectra alone; and 7A1 + 3B1 + 7B2, seen in both Raman and infrared spectra.", "Only a few kinds of bond are examined in naming a mode's motion, so it may also stretch others.", "The lines are at their harmonic, transverse frequencies. Stability away from Γ wasn't calculated. Intensities are areas, averaged over directions and for a mole of the formula as it's written. A relative one has the largest as 100, and is null where symmetry forbids the line. Brackets give the direction of the field that is absorbed. Only the main shares of the kinetic energy are given.", "The remaining notes are on the crystal's structure and ground state.", "The gap of an oxide of Zn, Cd, In or tetravalent Sn in r²SCAN is often half the real one."], "caution": "Some of these results are doubtful; see the notes after them.", "values": {"infrared_active_lines": 17, "strongest_line_cm-1": 547, "its_intensity_km_per_mol": 688, "total_intensity_km_per_mol": 2986, "highest_polar_longitudinal_frequency_cm-1": 904, "lines": [{"frequency_cm-1": 106, "symmetry": "A2", "relative_intensity": null, "raman_active": true, "kinetic_energy": "Zn 98%"}, {"frequency_cm-1": 138, "symmetry": "A1 (∥ c)", "relative_intensity": 0, "raman_active": true, "kinetic_energy": "Zn 75%"}, {"frequency_cm-1": 174, "symmetry": "B1 (∥ a)", "relative_intensity": 10, "raman_active": true, "kinetic_energy": "Zn 46%, Al 30%"}, {"frequency_cm-1": 177, "symmetry": "B2 (∥ b)", "relative_intensity": 0, "raman_active": true, "kinetic_energy": "Zn 84%"}, {"frequency_cm-1": 190, "symmetry": "A2", "relative_intensity": null, "raman_active": true, "kinetic_energy": "Al 67%, N 33%"}, {"frequency_cm-1": 258, "symmetry": "A1 (∥ c)", "relative_intensity": 6, "raman_active": true, "kinetic_energy": "Zn 42%, Al 36%, O 20%"}, {"frequency_cm-1": 312, "symmetry": "B2 (∥ b)", "relative_intensity": 13, "raman_active": true, "kinetic_energy": "Zn 45%, O 27%, Al 25%"}, {"frequency_cm-1": 329, "symmetry": "A2", "relative_intensity": null, "raman_active": true, "kinetic_energy": "O 98%"}, {"frequency_cm-1": 368, "symmetry": "A1 (∥ c)", "relative_intensity": 3, "raman_active": true, "kinetic_energy": "Al 40%, O 25%, Zn 22%"}, {"frequency_cm-1": 374, "symmetry": "B1 (∥ a)", "relative_intensity": 40, "raman_active": true, "kinetic_energy": "O 78%, Al 16%"}, {"frequency_cm-1": 419, "symmetry": "B2 (∥ b)", "relative_intensity": 5, "raman_active": true, "kinetic_energy": "Al 41%, O 32%"}, {"frequency_cm-1": 517, "symmetry": "A1 (∥ c)", "relative_intensity": 6, "raman_active": true, "kinetic_energy": "O 57%, Al 34%", "motion": "stretches Al–O"}, {"frequency_cm-1": 547, "symmetry": "A1 (∥ c)", "relative_intensity": 100, "raman_active": true, "kinetic_energy": "N 69%, Al 19%"}, {"frequency_cm-1": 561, "symmetry": "B2 (∥ b)", "relative_intensity": 48, "raman_active": true, "kinetic_energy": "Al 50%, N 38%"}, {"frequency_cm-1": 607, "symmetry": "B2 (∥ b)", "relative_intensity": 0, "raman_active": true, "kinetic_energy": "N 48%, O 40%"}, {"frequency_cm-1": 653, "symmetry": "B2 (∥ b)", "relative_intensity": 75, "raman_active": true, "kinetic_energy": "N 42%, Al 39%, O 19%", "motion": "stretches Al–O and Al–N"}, {"frequency_cm-1": 662, "symmetry": "A1 (∥ c)", "relative_intensity": 9, "raman_active": true, "kinetic_energy": "O 61%, Al 21%, N 18%", "motion": "stretches Al–O"}, {"frequency_cm-1": 696, "symmetry": "B2 (∥ b)", "relative_intensity": 3, "raman_active": true, "kinetic_energy": "O 55%, N 40%", "motion": "stretches Al–O"}, {"frequency_cm-1": 702, "symmetry": "A1 (∥ c)", "relative_intensity": 22, "raman_active": true, "kinetic_energy": "N 70%, Al 18%"}, {"frequency_cm-1": 768, "symmetry": "A2", "relative_intensity": null, "raman_active": true, "kinetic_energy": "N 67%, Al 33%", "motion": "stretches Al–N"}, {"frequency_cm-1": 779, "symmetry": "B1 (∥ a)", "relative_intensity": 92, "raman_active": true, "kinetic_energy": "N 69%, Al 31%", "motion": "stretches Al–N"}]}, "structure": {"cell": {"a": 3.146, "b": 5.514, "c": 5.084}, "sites": [["Zn", "2a", 0, 0.1504, 0], ["Al", "2b", 0.5, 0.3352, 0.4872], ["O", "2b", 0.5, 0.3609, 0.8456], ["N", "2a", 0, 0.1899, 0.3849]], "relaxed_in": "r²SCAN", "starting_structure": "a calculated one from the Open Quantum Materials Database"}, "ground_state": {"method": "r²SCAN", "program": "dft", "energy_above_hull_meV_per_atom": 0, "magnetic_order": "none"}, "notes_on_the_results": {"notes": ["The second strongest line, at 779 cm⁻¹, is 92% as strong as the strongest, so a small error could make them change places.", "The Born charges, as means over directions and each element's atoms, are 1.95 for Zn, 2.63 for Al, −2.30 for O and −2.28 for N."]}, "run_times": {"this_property": ["r²SCAN DFPT Γ-point phonons, permittivity and Born charges with their ground state (8 atoms, 168 k-points, further k-points of its own for the field's response): 18 s on 16 vCPUs (AMD EPYC)."]}}